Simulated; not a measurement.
{"formula": "Ba2HfTiS6", "space_group": "Fm-3m", "property": "relaxed structure and formation energy", "method": {"name": "r²SCAN", "program": "dft", "known_error": "On compounds other than oxides and halides in our tests, it missed measured formation enthalpies by 0.06 eV per atom and volumes by 1.6% on average. Its competing phases and elements may have used any of our builds. Put on one zero, their energies agreed within 0.13 meV per atom in nine of ten, but about one magnetic run in fifty ended in another state."}, "notes": ["A learned potential took the relaxation's first steps, and DFT finished it. No distortion of lower symmetry was looked for, except any that an order of spins or orbitals brings, so the crystal may be unstable against one.", "The values with spin–orbit coupling rest on a further run, with no atom moved. All the others leave it out.", "The hull is built from a list of measured and predicted phases of these elements, in the same method. Most of those were relaxed by a learned potential and then loosely by DFT, which in a few left the potential's cell as it was.", "In our tests the cohesive energies of 22 transition metals missed by 0.4 eV per atom on average, and a compound carries its elements' errors in proportion.", "Our list of phases has no other structure of this formula, so none was compared."], "caution": "Some of these results are doubtful; see the notes after them.", "structure": {"cell": {"a": 9.811}, "sites": [["Ba", "8c", 0.25, 0.25, 0.25], ["Hf", "4a", 0, 0, 0], ["Ti", "4b", 0.5, 0.5, 0.5], ["S", "24e", 0.2545, 0, 0]], "relaxed_in": "r²SCAN", "before_relaxation": {"source": "a calculated one from the Open Quantum Materials Database", "space_group": "Fm-3m", "cell": {"a": 9.827}, "sites": [["Ba", "8c", 0.25, 0.25, 0.25], ["Hf", "4a", 0, 0, 0], ["Ti", "4b", 0.5, 0.5, 0.5], ["S", "24e", 0.2546, 0, 0]]}}, "values": {"formation_energy_eV_per_atom": -2.0, "energy_above_hull_meV_per_atom": 45, "cohesive_energy_eV_per_atom": 5.28, "band_gap_eV": 0.31, "gap_is_direct": true, "least_direct_gap_eV": 0.31, "density_g_per_cm3": 4.88, "volume_Å3_per_atom": 23.61, "magnetic_order": "none", "formation_energy_with_spin_orbit_eV_per_atom": -2.0, "band_gap_with_spin_orbit_eV": 0.26, "least_direct_gap_with_spin_orbit_eV": 0.26, "dimensions_of_bonding": 3, "is_polar": false, "nearest_neighbours_Å": {"Ti–S": 2.41, "Hf–S": 2.5, "Ba–S": 3.47}, "neighbours": {"Ba": "12 S at 3.47 Å [BaS₁₂ cuboctahedron]", "Hf": "6 S at 2.50 Å [HfS₆ octahedron]", "Ti": "6 S at 2.41 Å [TiS₆ octahedron]", "S": "1 Ti at 2.41 Å, 1 Hf at 2.50 Å (Ti–S–Hf 180°) and 4 Ba at 3.47 Å"}, "lowest_mixture_of_other_formulas": [{"formula": "BaHfS3", "space_group": "Pnma", "share_of_atoms": 0.5, "formation_energy_eV_per_atom": -2.14, "structure_is_from": "the Materials Project"}, {"formula": "BaTiS3", "space_group": "Cc", "share_of_atoms": 0.5, "formation_energy_eV_per_atom": -1.951, "structure_is_from": "Alexandria"}], "energy_above_that_mixture_meV_per_atom": 45}, "notes_on_the_results": {"notes": ["With a gap as narrow as this crystal's, r²SCAN can put the wrong valley lowest, as it does in Ge.", "Through its 12 S, Ba shares faces with 6 Ba, 4 Hf and 4 Ti, and corners with 12 Ba. Through its 6 S, Hf shares faces with 8 Ba, and corners with 6 Ti. Through its 6 S, Ti shares faces with 8 Ba, and corners with 6 Hf.", "The formation energy is relative to bcc Ba, hcp Hf, ω-Ti (lower in r²SCAN than its usual form) and orthorhombic S₈.", "No moments survive from a start with parallel spins.", "The band gap is direct, at Γ.", "Spin–orbit coupling changes the gap by at most a third, and on average narrows the direct gaps by under a third of the least one, so the bands are taken not to be inverted by it.", "In r²SCAN, a gap as narrow as this crystal's is often half the real one, or less."]}, "run_times": {"relaxation_and_ground_state": ["The learned potential PET-MAD, first guess at the structure, which DFT may not use (10 atoms): 14 s on 4 vCPUs (AMD EPYC).", "r²SCAN single point, 5 runs (10 atoms): from 7 s (6×6×6 k-mesh) to 9 s (4×4×4 k-mesh, spin-polarised) on 4 vCPUs (AMD EPYC), summing to 39 s.", "r²SCAN relaxation (10 atoms, 5×5×5 k-mesh, 3 steps): 10 s on 4 vCPUs (AMD EPYC).", "r²SCAN single point with band energies, 3 runs (10 atoms, 5×5×5 k-mesh): from 6 s (bands at 2 k-points) to 12 s (bands at 29 k-points) on 4 vCPUs (AMD EPYC), summing to 25 s.", "r²SCAN+SOC single point with band energies (10 atoms, 4×4×4 k-mesh, bands at 5 k-points): 14 s on 4 vCPUs (AMD EPYC).", "r²SCAN+SOC single point with band energies (10 atoms, 4×4×4 k-mesh, with a search for the band edges over many further k-points): 7 s on 16 vCPUs (AMD EPYC).", "Together these used 8.7 vCPU-minutes."]}}